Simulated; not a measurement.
{"formula": "CaSnTeO6", "space_group": "P-31c", "property": "relaxed structure and formation energy", "method": {"name": "r²SCAN", "program": "dft", "known_error": "On oxides and halides in our tests, it missed measured formation enthalpies by 0.07 eV per atom and volumes by 1% on average. Its competing phases and elements may have used any of our builds. Put on one zero, their energies agreed within 0.13 meV per atom in nine of ten, but about one magnetic run in fifty ended in another state."}, "notes": ["A learned potential took the relaxation's first steps, and DFT finished it. No distortion of lower symmetry was looked for, except any that an order of spins or orbitals brings, so the crystal may be unstable against one.", "The values with spin–orbit coupling rest on a further run, with no atom moved. All the others leave it out.", "The hull is built from a list of measured and predicted phases of these elements, in the same method. Most of those were relaxed by a learned potential and then loosely by DFT, which in a few left the potential's cell as it was.", "The gap in r²SCAN is typically 20 to 30% too narrow, by our tests."], "values": {"formation_energy_eV_per_atom": -1.95, "energy_above_hull_meV_per_atom": 0, "cohesive_energy_eV_per_atom": 4.69, "band_gap_eV": 3.48, "gap_is_direct": false, "least_direct_gap_eV": 3.62, "density_g_per_cm3": 5.25, "volume_Å3_per_atom": 13.43, "magnetic_order": "none", "formation_energy_with_spin_orbit_eV_per_atom": -1.94, "band_gap_with_spin_orbit_eV": 3.49, "least_direct_gap_with_spin_orbit_eV": 3.62, "dimensions_of_bonding": 3, "is_polar": false, "nearest_neighbours_Å": {"Te–O": 1.93, "Sn–O": 2.07, "Ca–O": 2.4}, "neighbours": {"Ca": "6 O at 2.40 Å [CaO₆ octahedron]", "Sn": "6 O at 2.07 Å [SnO₆ octahedron, angles 77 to 95°]", "Te": "6 O at 1.93 Å [TeO₆ octahedron, angles 84 to 93°]", "O": "1 Te at 1.93 Å, 1 Sn at 2.07 Å (Te–O–Sn 99°) and 1 Ca at 2.40 Å"}, "shortest_distances_of_other_pairs_Å": {"Ca–Sn": 3.94}, "lowest_mixture_of_other_formulas": [{"formula": "CaTeO4", "space_group": "Pbcn", "share_of_atoms": 0.667, "formation_energy_eV_per_atom": -1.963, "structure_is_from": "the Materials Project"}, {"formula": "SnO2", "space_group": "P4_2/mnm", "share_of_atoms": 0.333, "formation_energy_eV_per_atom": -1.869, "structure_is_from": "the Materials Project"}], "energy_above_that_mixture_meV_per_atom": -18}, "structure": {"cell": {"a": 5.285, "c": 9.99}, "sites": [["Ca", "2b", 0, 0, 0], ["Sn", "2c", "1/3", "2/3", 0.25], ["Te", "2d", "2/3", "1/3", 0.25], ["O", "12i", 0.0191, 0.3767, 0.6413]], "relaxed_in": "r²SCAN", "before_relaxation": {"source": "a calculated one from the Alexandria database", "space_group": "P-31c", "cell": {"a": 5.35, "c": 10.131}, "sites": [["Ca", "2b", 0, 0, 0], ["Sn", "2c", "1/3", "2/3", 0.25], ["Te", "2d", "2/3", "1/3", 0.25], ["O", "12i", 0.0191, 0.3767, 0.6409]]}}, "notes_on_the_results": {"notes": ["Through its 6 O, Ca shares corners with 6 Sn and 6 Te. Through its 6 O, Sn shares edges with 3 Te, and corners with 6 Ca. Through its 6 O, Te shares edges with 3 Sn, and corners with 6 Ca.", "The formation energy is relative to fcc Ca, grey Sn, trigonal Te and O₂ molecules.", "Another structure of this formula, one from OQMD in space group P312, lies 2 meV per atom above the crystal, which counts as a tie, and has nearly the same volume.", "No moments survive from a start with parallel spins.", "The band gap is indirect, from a point near k = (0.66, −0.33, 0.49) to Γ. The least direct gap lies at Γ. Here k is in the reciprocal axes of the conventional cell."]}, "run_times": {"relaxation_and_ground_state": ["The learned potential PET-MAD, first guess at the structure, which DFT may not use (18 atoms): 9 s on 4 vCPUs (AMD EPYC).", "r²SCAN single point, 3 runs (18 atoms): from 6 s (32 k-points) to 13 s (196 k-points) on 4 vCPUs (AMD EPYC), summing to 32 s.", "r²SCAN relaxation (18 atoms, 48 k-points, 6 steps): 10 s on 4 vCPUs (AMD EPYC).", "r²SCAN single point with band energies (18 atoms, 48 k-points, bands at 52 k-points): 9 s on 16 vCPUs (AMD EPYC).", "r²SCAN single point with band energies, 2 runs (18 atoms, 48 k-points): 10 s (bands at 15 k-points) and 12 s (bands at 21 k-points) on 4 vCPUs (AMD EPYC).", "r²SCAN+SOC single point with band energies (18 atoms, 32 k-points, bands at 11 k-points): 12 s on 16 vCPUs (AMD EPYC).", "Together these used 10 vCPU-minutes."]}}